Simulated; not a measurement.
{"material": "Si₀.₄₆₈₇₅Ge₀.₅₃₁₂₅/Si₀.₉₆₈₇₅Ge₀.₀₃₁₂₅ on Si(001)", "family": "junctions of silicon, germanium and tin", "design": {"substrate": "Si", "face": "001", "first": "Si0.46875Ge0.53125", "second": "Si0.96875Ge0.03125"}, "junction": "Si₀.₄₆₈₇₅Ge₀.₅₃₁₂₅/Si₀.₉₆₈₇₅Ge₀.₀₃₁₂₅ on Si(001)", "substrate": "Si", "face": "001", "method": "VASP. Each layer is strained to the substrate's lattice and relaxed in r²SCAN+rVV10. Its band edges are HSE06's, plus the shift that spin–orbit coupling gives the valence edge in r²SCAN. A superlattice of the two, relaxed in r²SCAN, lines them up. An alloy's conduction edge is the centre of its lowest unfolded valley. Its valence edge comes from the centre of its cell's three top levels, split again by the standard three-band formula, with its parents' calculated splitting under this strain and the cell's own strength of spin–orbit coupling.", "check_against_measurements": {"summary": "Against 19 measured junctions on (001), the barrier for holes missed by 0.10 eV on average, which passed narrowly. Most were measured by only one laboratory each, 17 have pure silicon as one side, and only three differ in tin, by up to 10%. The four barriers for electrons all join silicon to alloys with at most 35% germanium, so those in germanium-rich or tin alloys are unchecked, as are junctions of germanium with its tin alloys, the (110) face and the gaps.", "properties": {"barrier for holes": {"bar": "met", "least_change_taken_as_resolved": "0.2 eV"}, "barrier for electrons": {"bar": "missed, with only four measured junctions against the six needed, though those were 0.05 eV off on average", "least_change_taken_as_resolved": "0.2 eV"}}}, "limits": "The atoms are at rest and the interfaces abrupt. Each layer is taken as coherent and uniform, whether or not it could be grown so. This method's gaps are mostly too small, by up to about 0.3 eV in cubic III–V compounds, 0.5 in cubic II–VI ones and 0.9 in ZnO, so it can close a narrow gap that is really open. Against the centre of the top levels in cells of 256 atoms, in r²SCAN without spin–orbit coupling, an alloy's valence edge was mostly within 0.04 eV, but up to 0.12 too low in alloys of very unlike anions, whose highest, partly localised level lay up to 0.18 above it. The small cell also mixes the valleys, so the conduction edge can lie 0.3 eV above the cell's lowest level, and is then uncertain by about 0.1.", "definition": "A barrier is the step in energy that a carrier meets in passing from the first layer into the second, as the mean of the superlattice's two interfaces. For electrons it is the second layer's conduction edge less the first's, and for holes the first layer's valence edge less the second's.", "barriers_eV": {"HSE06": {"electrons": -0.179, "holes": 0.475}, "HSE06 with spin–orbit coupling": {"electrons": -0.179, "holes": 0.518}}, "alignment_as_calculated": "of type II, with electrons in the second layer and holes in the first, whose edges lie 0.58 eV apart, though its smaller barrier is near enough to zero for the method's error to change the type", "first_layer": {"material": "Si0.46875Ge0.53125", "cell": "one special quasirandom structure of 32 atoms", "unstrained_a_by_Vegards_law_A": 5.548, "mean_strain_in_plane_percent": -2.09, "strain_along_growth_axis_percent": 1.32, "mean_tensile_stress_in_plane_GPa": -3.4, "mean_bond_lengths_A": {"Ge–Ge": 2.419, "Si–Ge": 2.376, "Si–Si": 2.34}, "band_gap_eV": {"HSE06": 0.82, "HSE06 with spin–orbit coupling": 0.758}, "HSE06_valleys_above_conduction_edge_eV": {"Δ": [0.0, 0.0, 0.29], "X": [0.14, 0.14, 0.39], "L": [0.57, 0.58, 0.58, 0.6], "Γ": [1.77]}, "splitting_of_top_two_valence_bands_from_its_parents_under_this_strain_eV": 0.096, "small_cells_own_highest_level_above_the_valence_edge_eV": 0.003, "structure_before_relaxing": {"cell_A": [[7.682, 0.0, 0.0], [0.0, 7.682, 0.0], [0.0, 0.0, 11.319]], "symbols": ["Ge", "Ge", "Ge", "Ge", "Si", "Si", "Si", "Ge", "Ge", "Si", "Ge", "Ge", "Si", "Ge", "Ge", "Ge", "Ge", "Si", "Si", "Si", "Si", "Ge", "Si", "Si", "Ge", "Ge", "Ge", "Si", "Si", "Si", "Ge", "Si"], "positions_A": [[0.0, 0.0, 0.707], [1.92, 0.0, 2.122], [1.92, 1.92, 3.537], [0.0, 1.92, 4.952], [0.0, 0.0, 6.367], [1.92, 0.0, 7.782], [1.92, 1.92, 9.196], [0.0, 1.92, 10.611], [0.0, 3.841, 0.707], [1.92, 3.841, 2.122], [1.92, 5.762, 3.537], [0.0, 5.762, 4.952], [0.0, 3.841, 6.367], [1.92, 3.841, 7.782], [1.92, 5.762, 9.196], [0.0, 5.762, 10.611], [3.841, 0.0, 0.707], [5.762, 0.0, 2.122], [5.762, 1.92, 3.537], [3.841, 1.92, 4.952], [3.841, 0.0, 6.367], [5.762, 0.0, 7.782], [5.762, 1.92, 9.196], [3.841, 1.92, 10.611], [3.841, 3.841, 0.707], [5.762, 3.841, 2.122], [5.762, 5.762, 3.537], [3.841, 5.762, 4.952], [3.841, 3.841, 6.367], [5.762, 3.841, 7.782], [5.762, 5.762, 9.196], [3.841, 5.762, 10.611]]}, "structure_after_relaxing": {"cell_A": [[7.682, 0.0, 0.0], [0.0, 7.682, 0.0], [0.0, 0.0, 11.242]], "symbols": ["Ge", "Ge", "Ge", "Ge", "Si", "Si", "Si", "Ge", "Ge", "Si", "Ge", "Ge", "Si", "Ge", "Ge", "Ge", "Ge", "Si", "Si", "Si", "Si", "Ge", "Si", "Si", "Ge", "Ge", "Ge", "Si", "Si", "Si", "Ge", "Si"], "positions_A": [[-0.036, 0.014, 0.726], [1.936, 0.003, 2.112], [1.951, 1.95, 3.534], [-0.027, 1.919, 4.937], [0.025, 0.012, 6.356], [1.937, 0.03, 7.703], [1.95, 1.893, 9.112], [-0.0, 1.921, 10.484], [0.026, 3.828, 0.727], [1.938, 3.836, 2.113], [1.951, 5.73, 3.536], [0.0, 5.761, 4.974], [-0.031, 3.828, 6.355], [1.935, 3.811, 7.702], [1.951, 5.792, 9.112], [-0.004, 5.762, 10.536], [3.876, 0.012, 0.667], [5.743, 0.03, 2.135], [5.731, 1.892, 3.535], [3.865, 1.919, 4.938], [3.818, 0.01, 6.303], [5.748, 0.026, 7.708], [5.732, 1.948, 9.112], [3.841, 1.921, 10.487], [3.815, 3.83, 0.667], [5.744, 3.812, 2.135], [5.732, 5.793, 3.536], [3.842, 5.761, 4.97], [3.872, 3.83, 6.303], [5.746, 3.815, 7.708], [5.731, 5.731, 9.112], [3.845, 5.762, 10.534]]}}, "second_layer": {"material": "Si0.96875Ge0.03125", "cell": "one special quasirandom structure of 32 atoms", "unstrained_a_by_Vegards_law_A": 5.439, "mean_strain_in_plane_percent": -0.13, "strain_along_growth_axis_percent": 0.04, "mean_tensile_stress_in_plane_GPa": -0.2, "mean_bond_lengths_A": {"Si–Ge": 2.384, "Si–Si": 2.351}, "band_gap_eV": {"HSE06": 1.116, "HSE06 with spin–orbit coupling": 1.097}, "HSE06_valleys_above_conduction_edge_eV": {"Δ": [0.0, 0.0, 0.01], "X": [0.12, 0.12, 0.14], "L": [1.07, 1.07, 1.07, 1.07], "Γ": [2.16]}, "splitting_of_top_two_valence_bands_from_its_parents_under_this_strain_eV": 0.011, "small_cells_own_highest_level_above_the_valence_edge_eV": -0.001, "structure_before_relaxing": {"cell_A": [[7.682, 0.0, 0.0], [0.0, 7.682, 0.0], [0.0, 0.0, 10.891]], "symbols": ["Si", "Si", "Si", "Si", "Si", "Si", "Si", "Si", "Si", "Si", "Si", "Si", "Si", "Si", "Si", "Si", "Si", "Si", "Si", "Si", "Si", "Si", "Si", "Si", "Si", "Si", "Si", "Si", "Si", "Ge", "Si", "Si"], "positions_A": [[0.0, 0.0, 0.681], [1.92, 0.0, 2.042], [1.92, 1.92, 3.403], [0.0, 1.92, 4.765], [0.0, 0.0, 6.126], [1.92, 0.0, 7.488], [1.92, 1.92, 8.849], [0.0, 1.92, 10.21], [0.0, 3.841, 0.681], [1.92, 3.841, 2.042], [1.92, 5.762, 3.403], [0.0, 5.762, 4.765], [0.0, 3.841, 6.126], [1.92, 3.841, 7.488], [1.92, 5.762, 8.849], [0.0, 5.762, 10.21], [3.841, 0.0, 0.681], [5.762, 0.0, 2.042], [5.762, 1.92, 3.403], [3.841, 1.92, 4.765], [3.841, 0.0, 6.126], [5.762, 0.0, 7.488], [5.762, 1.92, 8.849], [3.841, 1.92, 10.21], [3.841, 3.841, 0.681], [5.762, 3.841, 2.042], [5.762, 5.762, 3.403], [3.841, 5.762, 4.765], [3.841, 3.841, 6.126], [5.762, 3.841, 7.488], [5.762, 5.762, 8.849], [3.841, 5.762, 10.21]]}, "structure_after_relaxing": {"cell_A": [[7.682, 0.0, 0.0], [0.0, 7.682, 0.0], [0.0, 0.0, 10.882]], "symbols": ["Si", "Si", "Si", "Si", "Si", "Si", "Si", "Si", "Si", "Si", "Si", "Si", "Si", "Si", "Si", "Si", "Si", "Si", "Si", "Si", "Si", "Si", "Si", "Si", "Si", "Si", "Si", "Si", "Si", "Ge", "Si", "Si"], "positions_A": [[0.003, 0.0, 0.685], [1.92, 0.0, 2.04], [1.92, 1.917, 3.396], [0.004, 1.917, 4.756], [0.001, -0.0, 6.122], [1.92, 0.0, 7.482], [1.92, 1.92, 8.841], [0.004, 1.917, 10.207], [-0.0, 3.841, 0.68], [1.92, 3.841, 2.04], [1.92, 5.765, 3.396], [0.004, 5.765, 4.756], [0.024, 3.841, 6.102], [1.92, 3.841, 7.481], [1.92, 5.762, 8.841], [0.004, 5.765, 10.207], [3.838, 0.0, 0.685], [5.762, 0.0, 2.041], [5.762, 1.921, 3.401], [3.837, 1.917, 4.756], [3.84, -0.0, 6.122], [5.762, -0.0, 7.483], [5.762, 1.897, 8.862], [3.837, 1.917, 10.207], [3.841, 3.841, 0.68], [5.762, 3.841, 2.04], [5.762, 5.761, 3.401], [3.837, 5.765, 4.756], [3.817, 3.841, 6.102], [5.762, 3.841, 7.482], [5.762, 5.785, 8.862], [3.837, 5.765, 10.207]]}}, "superlattice_before_relaxing": {"cell_A": [[7.682, 0.0, 0.0], [0.0, 7.682, 0.0], [0.0, 0.0, 33.186]], "symbols": ["Ge", "Ge", "Ge", "Ge", "Si", "Si", "Si", "Ge", "Ge", "Si", "Ge", "Ge", "Si", "Ge", "Ge", "Ge", "Ge", "Si", "Si", "Si", "Si", "Ge", "Si", "Si", "Ge", "Ge", "Ge", "Si", "Si", "Si", "Ge", "Si", "Ge", "Ge", "Ge", "Ge", "Ge", "Si", "Ge", "Ge", "Ge", "Si", "Si", "Si", "Ge", "Ge", "Ge", "Si", "Si", "Si", "Si", "Si", "Si", "Si", "Si", "Si", "Si", "Si", "Si", "Si", "Si", "Si", "Si", "Si", "Si", "Si", "Si", "Si", "Si", "Si", "Si", "Si", "Si", "Si", "Si", "Si", "Si", "Ge", "Si", "Si", "Si", "Si", "Si", "Si", "Si", "Si", "Si", "Si", "Si", "Si", "Si", "Si", "Si", "Si", "Si", "Si"], "positions_A": [[7.646, 0.014, 0.726], [1.936, 0.003, 2.112], [1.951, 1.95, 3.534], [7.655, 1.919, 4.937], [0.025, 0.012, 6.356], [1.937, 0.03, 7.703], [1.95, 1.893, 9.112], [7.682, 1.921, 10.484], [0.026, 3.828, 0.727], [1.938, 3.836, 2.113], [1.951, 5.73, 3.536], [0.0, 5.761, 4.974], [7.651, 3.828, 6.355], [1.935, 3.811, 7.702], [1.951, 5.792, 9.112], [7.678, 5.762, 10.536], [3.876, 0.012, 0.667], [5.743, 0.03, 2.135], [5.731, 1.892, 3.535], [3.865, 1.919, 4.938], [3.818, 0.01, 6.303], [5.748, 0.026, 7.708], [5.732, 1.948, 9.112], [3.841, 1.921, 10.487], [3.815, 3.83, 0.667], [5.744, 3.812, 2.135], [5.732, 5.793, 3.536], [3.842, 5.761, 4.97], [3.872, 3.83, 6.303], [5.746, 3.815, 7.708], [5.731, 5.731, 9.112], [3.845, 5.762, 10.534], [7.646, 0.014, 11.968], [1.936, 0.003, 13.354], [1.951, 1.95, 14.776], [7.655, 1.919, 16.179], [0.026, 3.828, 11.969], [1.938, 3.836, 13.355], [1.951, 5.73, 14.778], [0.0, 5.761, 16.216], [3.876, 0.012, 11.909], [5.743, 0.03, 13.376], [5.731, 1.892, 14.777], [3.865, 1.919, 16.18], [3.815, 3.83, 11.909], [5.744, 3.812, 13.377], [5.732, 5.793, 14.778], [3.842, 5.761, 16.212], [0.003, 0.0, 17.548], [1.92, 0.0, 18.903], [1.92, 1.917, 20.258], [0.004, 1.917, 21.619], [0.001, 0.0, 22.985], [1.92, 0.0, 24.345], [1.92, 1.92, 25.704], [0.004, 1.917, 27.07], [7.682, 3.841, 17.543], [1.92, 3.841, 18.903], [1.92, 5.765, 20.258], [0.004, 5.765, 21.619], [0.024, 3.841, 22.965], [1.92, 3.841, 24.344], [1.92, 5.762, 25.704], [0.004, 5.765, 27.07], [3.838, 0.0, 17.548], [5.762, 0.0, 18.904], [5.762, 1.921, 20.264], [3.837, 1.917, 21.619], [3.84, 0.0, 22.985], [5.762, 7.682, 24.345], [5.762, 1.897, 25.724], [3.837, 1.917, 27.07], [3.841, 3.841, 17.543], [5.762, 3.841, 18.903], [5.762, 5.761, 20.264], [3.837, 5.765, 21.619], [3.817, 3.841, 22.965], [5.762, 3.841, 24.345], [5.762, 5.785, 25.724], [3.837, 5.765, 27.07], [0.003, 0.0, 28.431], [1.92, 0.0, 29.786], [1.92, 1.917, 31.141], [0.004, 1.917, 32.502], [7.682, 3.841, 28.425], [1.92, 3.841, 29.785], [1.92, 5.765, 31.141], [0.004, 5.765, 32.502], [3.838, 0.0, 28.431], [5.762, 0.0, 29.786], [5.762, 1.921, 31.146], [3.837, 1.917, 32.502], [3.841, 3.841, 28.425], [5.762, 3.841, 29.786], [5.762, 5.761, 31.146], [3.837, 5.765, 32.502]]}, "superlattice_after_relaxing": {"cell_A": [[7.682, 0.0, 0.0], [0.0, 7.682, 0.0], [0.0, 0.0, 33.186]], "symbols": ["Ge", "Ge", "Ge", "Ge", "Si", "Si", "Si", "Ge", "Ge", "Si", "Ge", "Ge", "Si", "Ge", "Ge", "Ge", "Ge", "Si", "Si", "Si", "Si", "Ge", "Si", "Si", "Ge", "Ge", "Ge", "Si", "Si", "Si", "Ge", "Si", "Ge", "Ge", "Ge", "Ge", "Ge", "Si", "Ge", "Ge", "Ge", "Si", "Si", "Si", "Ge", "Ge", "Ge", "Si", "Si", "Si", "Si", "Si", "Si", "Si", "Si", "Si", "Si", "Si", "Si", "Si", "Si", "Si", "Si", "Si", "Si", "Si", "Si", "Si", "Si", "Si", "Si", "Si", "Si", "Si", "Si", "Si", "Si", "Ge", "Si", "Si", "Si", "Si", "Si", "Si", "Si", "Si", "Si", "Si", "Si", "Si", "Si", "Si", "Si", "Si", "Si", "Si"], "positions_A": [[7.65, 0.003, 0.708], [1.927, -0.003, 2.122], [1.947, 1.952, 3.534], [7.656, 1.919, 4.942], [0.025, 0.013, 6.359], [1.938, 0.031, 7.701], [1.95, 1.893, 9.108], [7.682, 1.921, 10.478], [0.019, 3.839, 0.71], [1.928, 3.843, 2.115], [1.947, 5.729, 3.546], [0.0, 5.761, 4.984], [7.651, 3.827, 6.358], [1.936, 3.81, 7.7], [1.951, 5.793, 9.108], [7.678, 5.762, 10.533], [3.871, 0.003, 0.688], [5.752, 0.023, 2.138], [5.736, 1.891, 3.535], [3.865, 1.919, 4.935], [3.818, 0.011, 6.302], [5.747, 0.026, 7.706], [5.732, 1.948, 9.107], [3.842, 1.921, 10.48], [3.821, 3.84, 0.689], [5.753, 3.819, 2.147], [5.735, 5.794, 3.547], [3.842, 5.761, 4.973], [3.873, 3.828, 6.301], [5.746, 3.813, 7.706], [5.731, 5.729, 9.108], [3.845, 5.762, 10.528], [7.644, 0.016, 11.964], [1.938, 0.005, 13.343], [1.956, 1.944, 14.775], [7.655, 1.92, 16.173], [0.028, 3.826, 11.964], [1.94, 3.833, 13.352], [1.956, 5.735, 14.764], [-0.001, 5.76, 16.192], [3.877, 0.013, 11.902], [5.74, 0.032, 13.374], [5.727, 1.899, 14.775], [3.866, 1.92, 16.187], [3.813, 3.829, 11.902], [5.743, 3.81, 13.366], [5.727, 5.787, 14.764], [3.843, 5.76, 16.202], [-0.0, 0.004, 17.582], [1.929, 0.005, 18.912], [1.924, 1.917, 20.271], [0.005, 1.916, 21.626], [0.002, -0.001, 22.99], [1.92, 0.0, 24.348], [1.921, 1.92, 25.704], [0.005, 1.917, 27.068], [7.672, 3.835, 17.585], [1.928, 3.835, 18.912], [1.924, 5.765, 20.262], [0.006, 5.766, 21.624], [0.025, 3.841, 22.968], [1.92, 3.841, 24.347], [1.92, 5.763, 25.704], [0.004, 5.766, 27.067], [3.842, 0.002, 17.547], [5.755, -0.0, 18.922], [5.758, 1.918, 20.281], [3.837, 1.916, 21.632], [3.839, -0.001, 22.993], [5.762, 7.682, 24.348], [5.761, 1.897, 25.726], [3.836, 1.917, 27.069], [3.852, 3.837, 17.55], [5.754, 3.841, 18.932], [5.759, 5.763, 20.28], [3.835, 5.766, 21.629], [3.816, 3.842, 22.972], [5.762, 3.842, 24.347], [5.761, 5.786, 25.726], [3.836, 5.766, 27.069], [0.004, -0.0, 28.426], [1.918, -0.001, 29.782], [1.916, 1.918, 31.133], [-0.002, 1.922, 32.487], [7.684, 3.842, 28.418], [1.918, 3.844, 29.782], [1.915, 5.766, 31.143], [-0.008, 5.761, 32.493], [3.837, -0.0, 28.429], [5.763, 0.0, 29.779], [5.766, 1.927, 31.127], [3.842, 1.922, 32.471], [3.838, 3.842, 28.421], [5.763, 3.842, 29.768], [5.766, 5.756, 31.128], [3.848, 5.761, 32.477]]}, "run_times": ["r²SCAN+rVV10 relaxation of a strained layer in VASP, 2 runs (32 atoms): 702 to 1,401 s each on 16 vCPUs (AMD EPYC, Intel Xeon).", "r²SCAN and HSE06 levels of a strained layer in VASP, 2 runs (32 atoms): 730 to 1,440 s each on 16 vCPUs (AMD EPYC).", "r²SCAN levels of a strained layer, without and with spin–orbit coupling, in VASP, 2 runs (32 atoms): 376 to 614 s each on 16 vCPUs (AMD EPYC).", "r²SCAN relaxation of the superlattice in VASP (96 atoms): 591 s on 60 vCPUs (AMD EPYC)."]}